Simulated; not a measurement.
{"property": "XPS core-level shifts at a defect", "host": "α-quartz SiO₂", "formula": "SiO2", "space_group": "P3_221", "defect": "S on a site of O next to an interstitial F", "symbol": "S_O–F_i(-1)", "charge": -1, "series": ["Core-level shifts of S in α-quartz SiO₂", "Core-level shifts of F in α-quartz SiO₂", "Core-level shifts of the host's atoms around a guest on a site of O next to an interstitial F in α-quartz SiO₂"], "method": "Every value is calculated by DFT, and not measured, in the plane-wave PAW program VASP 6.6.1. The cell has 144 sites, on a lattice from r²SCAN in our DFT code, with one mean-value k-point, a cutoff of 410 eV and the PAW files F, O, S_GW and Si_GW. The start is the lowest state of this charge in an earlier search of many sites, shapes and spins, in r²SCAN and HSE06. Its relaxation is in the meta-GGA r²SCAN, as a closed shell. That state's bonds, charges and core levels are used to choose at most three atoms, within 5.5 Å of the defect. On that structure, r²SCAN, the screened hybrid HSE06 and the GGA PBEsol give each one's binding energy as the difference of two total energies (ΔSCF), without and with a whole core hole. Its electron leaves the cell, the valence electrons relax, and the atoms and the other core electrons are held. The hole has no spin, and there is no spin–orbit coupling. Such an energy holds a constant of the PAW file, so only its shift is given, from a reference in the same supercell. Our own code aligns each cell with the perfect one by its far atoms' core levels, and takes out the potential of a charged defect's images, as Kumagai and Oba's point charges (Phys. Rev. B 89, 195205) in the crystal's calculated static permittivity. Bader charges are from critic2, with the smooth valence density summed in the whole density's basins, so they can differ from all-electron ones. The warm-ups start from neutral atoms' density, which in a charged cell draws a harmless warning from VASP's mixer (BRMIX).", "definitions": "A positive shift is to a higher binding energy. It's that between two peaks of one sample, with one Fermi level, in the limit of few defects. A defect that moves the Fermi level also moves all the peaks together, which isn't counted. A charged defect's own potential is counted, with no screening by free carriers or by a nearby defect of the other sign. The initial-state part is from the Kohn–Sham core level in the ground state, and the screening part is the rest, which is negative where the electrons screen the hole better than at the reference. The final state is the one that an SCF with a closed shell reached, and there are no satellites, widths or intensities. Few atoms lie beside a dilute defect, so a shift doesn't show that its peak could be seen. A small v is a vacancy.", "lab_check": "This method missed its lab check, whose mark was a mean miss of 25%. On 36 shifts of a host's atom with one or two known bonds changed, r²SCAN's mean miss was 0.63 eV, or 56% of the measured shifts' mean size (59% in HSE06 and 52% in PBEsol). Of the 34 that were measured at 0.3 eV or more, it gave 33 the right sign and 1 almost no shift, but it gave the smaller shift of Si–H in silicon the wrong sign. All are lines of O, C, Si, Ge or As, so no metal's line was checked, and none was measured at a lone defect in a bulk crystal. They are of the same bond at a surface, at an interface or in a film, where its strain, screening and charge differ. Our shift was too large in 13 of the 14 where our defect was charged (mostly O–H), and too small in 15 of the 22 where it was neutral. On 6 shifts between two forms of a guest, mostly in heavily doped or implanted samples, r²SCAN's mean miss was 2.55 eV (89%), with every sign right. Most of that miss is from two shifts in SiO₂ between forms of opposite charge, which it made about 2.5 times too large.", "known_error": "In our tests in r²SCAN, a cell about twice as large moved 35 shifts at 16 charged defects by a mean 0.02 eV (1.5% of their mean size) and at most 0.08, and 12 shifts at 6 neutral ones by a mean 0.04 eV (6%) and at most 0.15, at a deep defect in silicon. A cutoff of 600 eV with harder PAW files for the light elements moved 20 shifts by a mean 0.01 eV (0.7%). Like atoms' core levels in the perfect cells differ by up to 0.04 eV, and mostly by under 0.01, so a shift of under 0.1 eV means little. Searching 61 defects again, with three times the random moves, found a lower state at 7 of their 183 stable charges (4%).", "notes": ["In our tests on a few gas molecules, the frozen core of this PAW file for S made S 2p shifts about 6% larger than all-electron ΔSCF's in PySCF.", "In our tests on a few gas molecules, the frozen core of this PAW file for Si made Si 2p shifts about 10% larger than all-electron ΔSCF's in PySCF with bonds to F or Cl, and about 20% with bonds to O."], "lines": [{"line": "S 2p", "atom": "S1", "which": "the defect's own S", "neighbours_in_r²SCAN": "2 Si at 2.03 to 2.30 Å", "Bader_charge_in_r²SCAN_e": -1.36, "against": "the line of S_O(0) in the same crystal", "shift_eV": {"r²SCAN": -2.21, "HSE06": -2.23, "PBEsol": -2.12}, "agreement_between_methods": "The three methods agree on the sign. They span 0.11 eV, or 5% of their mean size.", "parts_in_r²SCAN_eV": {"initial_state": -2.08, "screening": -0.13}, "alignment_and_images_included_in_r²SCAN_eV": -0.68, "reference_sites_in_r²SCAN": [{"neighbours": "2 Si at 2.07 to 2.08 Å", "Bader_charge_e": -1.39}]}, {"line": "F 1s", "atom": "F2", "which": "the defect's own F", "neighbours_in_r²SCAN": "1 Si at 1.68 Å", "Bader_charge_in_r²SCAN_e": -0.88, "against": "the line of F_O(+1) in the same crystal", "shift_eV": {"r²SCAN": -6.65, "HSE06": -6.69, "PBEsol": -6.45}, "agreement_between_methods": "The three methods agree on the sign. They span 0.24 eV, or 4% of their mean size.", "parts_in_r²SCAN_eV": {"initial_state": -6.6, "screening": -0.05}, "alignment_and_images_included_in_r²SCAN_eV": -1.33, "reference_sites_in_r²SCAN": [{"neighbours": "2 Si at 1.74 to 1.77 Å", "Bader_charge_e": -0.88}]}, {"line": "Si 2p", "atom": "Si3", "which": "the Si whose bonds the defect changes most, or one of several such, which is on or near a site of its own, 1.7 Å from the nearest part of the defect", "neighbours_in_r²SCAN": "3 O at 1.63 to 1.65 Å, 1 F at 1.68 Å and 1 S at 2.30 Å", "Bader_charge_in_r²SCAN_e": 3.19, "against": "the line of Si in the perfect crystal", "shift_eV": {"r²SCAN": -1.43, "HSE06": -1.43, "PBEsol": -1.44}, "agreement_between_methods": "The three methods agree on the sign. They span 0.01 eV, or 1% of their mean size.", "parts_in_r²SCAN_eV": {"initial_state": -1.04, "screening": -0.39}, "alignment_and_images_included_in_r²SCAN_eV": -0.62, "reference_sites_in_r²SCAN": [{"neighbours": "4 O at 1.61 to 1.62 Å", "Bader_charge_e": 3.23}]}], "structure_in_r²SCAN": {"shape": "One S lies 0.56 Å from a 2-fold site of O, with 2 Si at 2.03 to 2.30 Å. One F lies between the sites, with 1 Si at 1.68 Å. Those two atoms are 3.98 Å apart.", "largest_force_eV_per_Å": 0.02, "triplet_above_the_closed_shell_at_this_structure_and_k_point_eV": 5.25, "nearest_and_most_shifted_atoms": {"columns": "atom, x, y and z (Å from the defect's middle), Bader charge (e), and initial-state shift (eV; F 1s, O 1s, S 2p and Si 2p) from its own site in the perfect crystal, or for one of the defect's own atoms from its reference", "rows": ["S1 1.746 -0.697 -0.651 -1.36 -2.08", "F2 -1.746 0.697 0.651 -0.88 -6.60", "Si3 -0.277 0.165 0.031 +3.19 -1.04", "Si4 2.782 0.313 -2.071 +3.09 -1.23", "O5 0.482 1.198 1.032 -1.62 -1.51", "O6 -0.752 0.516 -1.510 -1.61 -1.32", "O7 -0.559 -1.372 0.552 -1.61 -1.43", "O8 -2.782 3.010 0.471 -1.61 -0.88", "O9 -3.323 -0.282 -1.134 -1.61 -0.91", "O10 -2.367 -0.998 2.529 -1.61 -0.90", "O11 -2.823 1.655 2.840 -1.61 -0.77", "Si12 -3.660 2.256 1.589 +3.24 -0.66", "O13 -4.538 1.112 0.876 -1.62 -0.72", "Si14 -2.217 0.329 -2.145 +3.22 -0.96", "Si15 -2.268 0.290 3.497 +3.23 -0.71", "Si16 -1.393 -2.020 1.750 +3.22 -1.02", "Si17 1.371 2.341 1.642 +3.23 -1.01"]}, "references": {"F_O(+1)": "One F lies on a 2-fold site of O, with 2 Si at 1.74 to 1.77 Å.", "S_O(0)": "One S lies 0.62 Å from a 2-fold site of O, with 2 Si at 2.07 to 2.08 Å."}, "primitive_cell_Å": ["4.9192 0.0000 0.0000", "-2.4596 4.2602 0.0000", "0.0000 0.0000 5.4160"], "supercell_matrix": [[-2, 1, 0], [-2, -3, 0], [2, 1, 2]], "nearest_image_Å": 13}, "run_times": ["r²SCAN relaxation in VASP, with core levels and a triplet's single point, 3 runs (144 to 145 atoms): 1,384 to 1,630 s each on 16 vCPUs (AMD EPYC).", "r²SCAN relaxation of the perfect cell in VASP, with core levels and Bader charges (144 atoms): 271 s on 16 vCPUs (Intel Xeon).", "r²SCAN single point in VASP, and its Bader charges in critic2, 4 runs (144 to 145 atoms): 183 to 221 s each on 16 vCPUs (AMD EPYC).", "r²SCAN single points without a core hole and with each, in VASP, from a semilocal warm-up, 5 runs (144 to 145 atoms): 193 to 1,299 s each on 16 vCPUs (AMD EPYC, Intel Xeon).", "HSE06 single point without a core hole, in VASP, from a semilocal warm-up, 4 runs (144 to 145 atoms): 603 to 838 s each on 16 vCPUs (AMD EPYC).", "HSE06 single point with a core hole, in VASP, from a semilocal warm-up, 7 runs (144 to 145 atoms): 463 to 1,044 s each on 16 vCPUs (AMD EPYC, Intel Xeon).", "PBEsol single points without a core hole and with each, in VASP, from a semilocal warm-up, 5 runs (144 to 145 atoms): 118 to 476 s each on 16 vCPUs (AMD EPYC, Intel Xeon).", "PBEsol single point without a core hole, in VASP, from a semilocal warm-up (144 atoms): 74 s on 16 vCPUs (Intel Xeon)."]}